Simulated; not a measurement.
{"material": "amorphous Sn₇₃W₁₉In₈ oxide", "family": "amorphous oxide semiconductors", "design": {"base": "Sn", "second": "W", "second_percent": 19, "third": "In", "third_percent": 8, "fourth": null, "fourth_percent": 0}, "nominal_atomic_percent": {"In": 2.54, "O": 68.25, "Sn": 23.17, "W": 6.03}, "method": "One cell of this glass, which learned potentials quenched from the melt and DFT then relaxed. One cell's values scatter about the glass's. Springs kept the hot anions from pairing. So fast a quench leaves more disorder than a real glass has, and the composition may really crystallise or unmix. VASP then calculated the cells in r²SCAN+rVV10 at one k-point, without spin. A cell counts as relaxed if no force is over 0.15 eV/Å. A learned potential proposes how the ions follow a strain or a field, and directions in which it slides are pinned. That can leave one cell's modulus a fifth too high. The moduli are Voigt's averages, an upper bound. Neighbours are counted within 1.32 times the cation's usual distance to its three nearest anions, and their means are over the cations. The mean bond length averages each kind of bond's median. The formation energy is from the elements' crystals and molecules, whose runs had their own cutoff and k-meshes, with no correction. The electrons' responses are plain r²SCAN's. ε∞ is from our DFT code, by perturbation theory on a 3×3×3 mesh, with the cells as VASP had relaxed them. The ions' part of κ is VASP's, with Born charges from a finite field at one k-point. The spectrum is VASP's, of independent electrons on a 3×3×3 mesh, with the empty bands raised by HSE06's shift. Tauc's line is fitted where α is 30,000 to 200,000 per cm, and no gap is given where it ends well below the cells' lowest transitions. The index is at 633 nm, from our DFT code's ε∞, with that spectrum's dispersion.", "check_against_measurements": {"summary": "Against measurements on dense films and bulk glasses of oxides and oxynitrides, this method's mean error, and its root-mean-square error in a change, were: density 1% low and 5% (45 cases); Young's modulus 18% low and 21% (29 cases); index 1% high and 3% (34 cases); dielectric constant κ 3% low and 37% (76 cases); Tauc gap 13% low and 23% (31 cases, and 1 with no value). Over amorphous materials of all sorts, they were 1% high and 2% for 50 bond lengths, and 1% high and 13% for 53 coordination numbers. No formation energy or thermal conductivity was compared. Those cases had ε∞ from VASP's finite field at one k-point, so the index and κ with our DFT code's ε∞ haven't been compared with measurements.", "properties": {"density": {"bar": "met", "least_change_taken_as_resolved": "12%"}, "Young's modulus": {"bar": "missed, with an error in a change of 21% (23% among films), against a bar of 11% and 64% for predicting no change", "least_change_taken_as_resolved": "26%"}, "refractive index": {"bar": "missed, with an error in a change of 4.1% among films, against a bar of 3.5% and 19% for predicting no change", "least_change_taken_as_resolved": "7%"}, "dielectric constant κ": {"bar": "missed, with an error in a change of 37% (45% among films), against a bar of 15% and 90% for predicting no change", "least_change_taken_as_resolved": "57%"}, "mean bond length": {"bar": "missed, with an error in a change of 2.7% among films, against a bar of 2% and 22% for predicting no change", "least_change_taken_as_resolved": "4%"}, "mean coordination number": {"bar": "missed, with an error in a change of 13% (15% among films), against a bar of 10% and 69% for predicting no change", "least_change_taken_as_resolved": "17%"}}}, "atoms_in_the_cell": {"In": 2, "O": 67, "Sn": 23, "W": 6}, "density_g_per_cm3": 6.431, "youngs_modulus_gpa": 96.622, "mean_coordination": 5.742, "mean_bond_length_angstrom": 2.031, "formation_energy_ev_per_atom": -1.816, "static_dielectric_constant": 12.313, "refractive_index": 2.074, "tauc_gap_ev": 3.025, "bulk_modulus_gpa": 73.238, "shear_modulus_gpa": 37.739, "electronic_dielectric_constant": 4.102, "hse06_gap_between_levels_at_gamma_ev": 2.641, "failures": [], "structure_from_the_learned_potential": {"cubic_cell_side_angstrom": 11.029, "positions_angstrom": {"In": [[10.694, 1.008, 8.056], [5.282, 8.801, 7.602]], "O": [[2.99, 10.335, 10.596], [8.291, 7.034, 6.859], [8.531, 8.845, 9.117], [10.779, 2.498, 2.675], [6.994, 0.459, 9.904], [3.883, 5.663, 8.564], [4.034, 3.351, 7.694], [4.422, 10.287, 3.958], [2.418, 0.72, 2.019], [1.808, 2.016, 4.352], [0.284, 9.503, 0.79], [5.393, 4.937, 3.249], [2.452, 9.011, 2.991], [8.173, 0.021, 5.597], [8.394, 6.545, 3.727], [1.543, 0.198, 8.547], [1.954, 8.498, 5.527], [2.974, 0.255, 6.01], [9.129, 4.428, 7.235], [4.425, 5.207, 0.208], [5.945, 1.524, 5.053], [8.825, 1.731, 7.677], [10.982, 10.506, 6.567], [5.445, 7.863, 2.708], [6.417, 3.944, 9.629], [3.19, 6.11, 2.164], [5.097, 0.292, 0.927], [9.182, 4.38, 1.484], [3.853, 3.72, 5.375], [2.3, 6.921, 10.719], [0.612, 5.335, 1.249], [2.276, 5.997, 6.877], [5.772, 10.67, 6.825], [10.145, 1.841, 5.254], [7.422, 3.966, 5.203], [9.995, 4.486, 4.164], [0.915, 8.596, 8.684], [7.604, 8.973, 0.683], [11.014, 3.022, 8.732], [9.688, 9.116, 3.696], [3.293, 8.55, 7.939], [4.314, 2.203, 10.573], [5.516, 5.742, 6.454], [8.67, 2.881, 10.537], [2.743, 3.661, 1.711], [7.086, 6.271, 0.992], [6.902, 3.179, 1.487], [9.071, 0.457, 1.302], [0.722, 3.655, 6.287], [3.419, 6.269, 4.743], [0.528, 5.729, 8.742], [2.324, 4.196, 10.23], [0.608, 10.657, 3.746], [6.434, 2.335, 7.377], [6.265, 7.231, 8.664], [0.512, 6.994, 3.425], [9.758, 7.542, 1.652], [8.6, 5.893, 9.687], [10.688, 6.125, 6.156], [5.393, 9.393, 9.733], [8.046, 2.03, 3.581], [10.197, 10.919, 9.778], [4.504, 2.507, 3.157], [5.463, 8.433, 5.508], [7.201, 9.881, 3.311], [1.467, 4.599, 4.071], [4.312, 0.679, 8.621]], "Sn": [[1.017, 10.042, 10.137], [2.578, 0.05, 3.855], [3.412, 4.4, 3.502], [8.503, 10.393, 10.77], [8.045, 8.317, 2.51], [1.334, 6.557, 5.163], [3.816, 1.887, 1.415], [7.448, 2.208, 9.093], [0.416, 8.857, 2.612], [1.852, 9.812, 7.071], [6.386, 3.161, 3.482], [2.192, 6.98, 8.725], [9.978, 10.716, 4.853], [4.354, 3.967, 9.642], [4.673, 1.423, 6.794], [10.069, 5.804, 2.553], [8.864, 2.33, 1.691], [5.259, 6.233, 1.683], [8.761, 5.566, 5.477], [4.007, 8.223, 4.075], [7.706, 4.624, 0.088], [6.243, 10.357, 4.894], [7.911, 2.052, 5.86]], "W": [[3.968, 5.062, 6.648], [4.663, 10.912, 10.229], [8.018, 7.226, 8.631], [2.263, 5.31, 0.617], [0.322, 2.982, 4.292], [10.9, 4.431, 7.657]]}}, "structure_relaxed_by_dft": {"cubic_cell_side_angstrom": 10.986, "positions_angstrom": {"In": [[10.671, 1.031, 8.0], [5.287, 8.778, 7.577]], "O": [[2.995, 10.328, 10.547], [8.24, 7.024, 6.831], [8.491, 8.856, 9.053], [10.741, 2.488, 2.656], [6.947, 0.489, 9.879], [3.891, 5.668, 8.516], [3.983, 3.354, 7.664], [4.385, 10.268, 3.937], [2.37, 0.705, 1.95], [1.84, 2.044, 4.307], [0.277, 9.43, 0.755], [5.366, 4.871, 3.239], [2.435, 8.97, 2.946], [8.129, 10.985, 5.608], [8.343, 6.511, 3.72], [1.555, 0.239, 8.494], [1.998, 8.443, 5.485], [2.94, 0.282, 5.972], [9.082, 4.424, 7.255], [4.411, 5.162, 0.223], [5.939, 1.531, 5.01], [8.796, 1.739, 7.654], [10.939, 10.436, 6.53], [5.396, 7.826, 2.727], [6.401, 3.957, 9.589], [3.156, 6.05, 2.183], [5.102, 0.288, 0.943], [9.118, 4.359, 1.52], [3.916, 3.653, 5.374], [2.327, 6.897, 10.696], [0.588, 5.288, 1.23], [2.232, 5.934, 6.877], [5.718, 10.656, 6.77], [10.108, 1.804, 5.233], [7.409, 3.946, 5.173], [9.964, 4.471, 4.163], [0.924, 8.594, 8.659], [7.573, 8.918, 0.656], [0.006, 3.035, 8.731], [9.643, 9.045, 3.7], [3.291, 8.507, 7.881], [4.327, 2.181, 10.503], [5.532, 5.737, 6.456], [8.659, 2.876, 10.497], [2.729, 3.613, 1.692], [7.044, 6.243, 1.036], [6.856, 3.136, 1.47], [9.046, 0.433, 1.297], [0.674, 3.609, 6.262], [3.435, 6.189, 4.783], [0.49, 5.761, 8.754], [2.319, 4.17, 10.175], [0.588, 10.627, 3.707], [6.399, 2.345, 7.342], [6.243, 7.191, 8.67], [0.514, 6.96, 3.412], [9.706, 7.51, 1.63], [8.577, 5.894, 9.702], [10.634, 6.109, 6.146], [5.403, 9.374, 9.671], [8.037, 1.994, 3.556], [10.164, 10.913, 9.729], [4.482, 2.432, 3.143], [5.448, 8.4, 5.484], [7.188, 9.868, 3.277], [1.471, 4.581, 4.077], [4.3, 0.672, 8.553]], "Sn": [[1.027, 10.052, 10.098], [2.549, 0.084, 3.806], [3.395, 4.304, 3.502], [8.468, 10.351, 10.709], [7.981, 8.263, 2.492], [1.328, 6.505, 5.143], [3.806, 1.852, 1.385], [7.421, 2.224, 9.053], [0.399, 8.821, 2.59], [1.858, 9.785, 7.033], [6.365, 3.106, 3.466], [2.18, 6.968, 8.705], [9.919, 10.66, 4.826], [4.344, 3.959, 9.594], [4.623, 1.467, 6.736], [10.028, 5.785, 2.544], [8.846, 2.307, 1.677], [5.214, 6.196, 1.709], [8.709, 5.549, 5.471], [3.955, 8.21, 4.094], [7.67, 4.607, 0.109], [6.213, 10.328, 4.856], [7.884, 2.036, 5.843]], "W": [[3.967, 5.069, 6.598], [4.681, 10.903, 10.175], [7.999, 7.21, 8.616], [2.252, 5.273, 0.62], [0.31, 2.973, 4.289], [10.861, 4.444, 7.653]]}}, "run_times": ["r²SCAN response to a field in our DFT code, 4 runs (98 to 103 atoms): 29 to 32 s each on one H100."]}